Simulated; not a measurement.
{"formula": "FeIrAs4", "space_group": "P2/m", "property": "magnetic moments under pressure", "method": {"name": "r²SCAN, from cells of slightly less and more volume with the shape and atoms relaxed, at 0 K", "program": "dft", "known_error": "In our tests of r²SCAN on three strongly magnetic metals, the net moment's fall with pressure was within 12% of the measured one in two of them, but three times too small in YFe₂, and in 29 crystals whose d ln m/d ln V was 1 or more, another meta-GGA found no magnetic order in half, and typically differed by a factor of two in the rest."}, "notes": ["The values leave out spin–orbit coupling.", "The remaining notes are on the crystal's structure and ground state.", "r²SCAN puts the magnetic metals Cr, Fe and Co too low in energy beside many of their compounds, so one that has been made can seem unstable, most of all where that element is among its competing phases.", "r²SCAN can give a metal moments that are too large, or that the real one lacks, and can choose the wrong order."], "caution": "The crystal's structure or ground state is in some doubt; see the notes after the results.", "values": {"log_moment_slope_with_log_volume": 2.5, "hydrostatic_bulk_modulus_GPa": 141}, "structure": {"cell": {"a": 5.251, "b": 3.098, "c": 6.053, "beta": 89.97}, "sites": [["Fe", "1a", 0, 0, 0], ["Ir", "1h", 0.5, 0.5, 0.5], ["As", "2m", 0.1677, 0, 0.6434], ["As", "2n", 0.312, 0.5, 0.1244]], "relaxed_in": "r²SCAN", "starting_structure": "a calculated one, made by putting other elements into a structure from the Materials Project or the Crystallography Open Database and relaxing it with the learned potential PET-OMat"}, "ground_state": {"method": "r²SCAN", "program": "dft", "energy_above_hull_meV_per_atom": 68, "magnetic_order": "antiferromagnetic", "kind_of_order_is_decided_in_this_method": false}, "notes_on_the_results": {"notes": ["With 2% less and more volume (steps of 0.02 in ln V), and the shape and atoms relaxed, in the same magnetic order, the pressure changes by +2.96 and −2.68 GPa, which is a bulk modulus of 141 GPa. Each 1% of volume changes a by 0.16%, b by 0.58% and c by 0.26%, and the angles too.", "The integral of the spin density's size, which is 0.24 μB per atom, changes by −4.65% when squeezed and by +5.37% when stretched, so d ln m/d ln V is 2.50.", "The remaining notes are on the crystal's structure and ground state.", "The magnetic order is undecided, since the lowest states are too close to rank with confidence."]}, "run_times": {"this_property": ["r²SCAN relaxation in a fixed cell, 7 runs (12 atoms, 432 k-points, spin-polarised): from 23 s (3 steps) to 87 s (4 steps) on 16 vCPUs, summing to 7.9 min."]}}